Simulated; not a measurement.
{"material": "amorphous Mo₆₁Cu₂₃Al₁₆", "nominal_atomic_percent": {"Al": 16.0, "Cu": 23.0, "Mo": 61.0}, "how_its_cells_were_made": "The learned potential PET-MAD-S 1.6 cooled 6 melts of about 100 atoms (starting temperature 2100 to 2400 K) at 25 to 75 K/ps, with its pressure corrected to DFT's, to 45% of their starting temperature, and then to 300 K in a few ps. VASP, in r²SCAN at one k-point, without spin, then relaxed each glass's atoms and volume at 0 K. So fast a quench leaves more disorder than a real glass has, and the composition may really crystallise or unmix.", "cell": "Number 4 of 6. One cell's values scatter about the glass's.", "atoms_in_the_cell": {"Al": 16, "Cu": 24, "Mo": 62}, "structure": {"method": "A learned potential's quench, relaxed in r²SCAN by VASP.", "cubic_cell_side_angstrom": 11.49, "positions_angstrom": {"Al": [[3.89, 7.69, 7.47], [10.93, 9.77, 1.82], [6.5, 10.62, 2.16], [11.04, 6.93, 10.08], [2.13, 10.29, 7.93], [3.99, 3.99, 1.97], [2.87, 1.15, 5.73], [9.7, 7.48, 3.05], [7.0, 1.16, 4.09], [10.64, 1.57, 2.81], [5.93, 3.24, 0.11], [7.86, 7.05, 10.43], [3.72, 8.24, 4.5], [0.36, 5.75, 2.94], [3.26, 2.11, 0.39], [10.14, 1.43, 6.84]], "Cu": [[2.33, 10.38, 4.86], [3.01, 2.77, 9.22], [5.8, 7.34, 5.76], [8.84, 11.07, 2.59], [8.03, 2.52, 10.5], [4.88, 4.03, 9.59], [9.78, 6.77, 0.66], [10.94, 8.14, 5.95], [3.85, 0.66, 7.96], [0.4, 11.05, 3.58], [0.62, 1.4, 5.09], [3.18, 5.31, 8.34], [1.36, 6.22, 5.13], [7.7, 1.07, 6.43], [4.31, 9.98, 6.51], [10.53, 9.03, 11.07], [5.99, 2.05, 8.18], [5.34, 0.87, 6.08], [5.5, 5.51, 7.61], [1.21, 2.59, 10.81], [9.46, 0.5, 4.75], [6.99, 4.9, 9.63], [9.86, 9.62, 4.3], [1.86, 8.45, 6.3]], "Mo": [[6.66, 3.82, 2.7], [0.87, 4.45, 9.21], [5.37, 5.89, 0.51], [1.19, 3.32, 1.92], [2.14, 7.25, 9.67], [5.09, 0.95, 10.29], [2.48, 3.94, 4.24], [5.35, 1.43, 1.9], [6.1, 9.1, 11.04], [7.17, 0.07, 11.34], [10.47, 2.19, 9.42], [2.43, 0.35, 10.09], [4.99, 8.41, 2.09], [2.82, 5.08, 11.18], [8.1, 1.99, 1.64], [8.79, 3.26, 4.92], [6.39, 3.7, 5.72], [7.03, 8.49, 3.63], [4.6, 11.02, 3.86], [11.36, 8.89, 8.36], [1.46, 9.76, 10.91], [0.06, 10.63, 6.35], [1.61, 3.77, 6.75], [6.23, 10.78, 8.33], [0.3, 5.09, 0.29], [4.18, 9.64, 9.43], [8.61, 9.59, 9.59], [2.87, 6.45, 2.45], [0.81, 8.32, 3.7], [4.03, 10.88, 0.69], [11.27, 3.68, 4.58], [8.25, 3.14, 7.92], [11.05, 11.19, 9.2], [1.1, 1.52, 7.88], [7.9, 5.48, 6.99], [0.93, 7.54, 0.95], [3.49, 7.97, 0.17], [10.41, 2.79, 0.45], [9.05, 10.19, 7.0], [4.95, 6.86, 9.71], [9.43, 7.16, 7.97], [8.28, 9.1, 0.92], [6.75, 8.31, 8.11], [7.69, 5.8, 4.27], [1.04, 0.47, 0.91], [0.71, 6.43, 7.64], [6.83, 10.12, 5.54], [9.85, 0.23, 0.14], [9.59, 4.77, 9.62], [5.18, 5.92, 3.53], [2.39, 9.59, 2.29], [4.65, 2.62, 4.24], [4.09, 3.28, 6.87], [8.4, 7.87, 5.7], [10.19, 5.82, 5.19], [7.44, 6.67, 1.77], [8.24, 4.63, 0.44], [10.45, 4.16, 7.18], [8.38, 0.58, 8.93], [9.64, 4.38, 2.51], [3.75, 5.56, 5.68], [2.76, 1.12, 2.95]]}}, "density": {"method": "The volume that VASP's r²SCAN gave after the learned potential's quench.", "known_error": "Against 31 measured amorphous metals it was 3% high on average, and its root-mean-square error in a change was 9%.", "g_per_cm3": 8.65}, "resistivity": {"method": "Calculated by the Kubo–Greenwood formula, in r²SCAN without spin, by our plane-wave PAW DFT code, at 500 eV on a shifted 3×3×3 mesh. The formula's delta function is broadened to a half-width of 0.1 eV at 1/e of its height. The conductivity is averaged over the axes. The structure is VASP's relaxed one, with no thermal motion, so the temperature enters only by the Fermi function. Spin–orbit coupling, localisation beyond the cell, and a real sample's impurities, voids and surfaces are left out.", "known_error": "It narrowly missed our bar on 93 measured amorphous metals with under 40% of Mn, Fe and Co. It was about 10% low on average, and the root-mean-square error of the logarithm was 26% (32% among films), against 53% for one constant. By a split made afterwards, the 71 that are based on transition metals give 21% against 28%, with 83% of clearly different pairs in the right order, where our bar is 85%. All ten that measure over 300 µΩ cm came out at 0.4 to 0.7 of that. Only one of the 93 held nitrogen, and none was a boride or phosphide of an early transition metal.", "cautions": ["Some of these results are doubtful; see the notes after them."], "at_300_k_microohm_cm": 148.0, "at_other_broadenings_microohm_cm": {"0.05 eV": 158.0, "0.2 eV": 140.0, "0.4 eV": 131.0}, "notes_on_the_results": {"cautions": ["In this cell, the program found no broadening at which the conductivity is level at 300 K.", "Among the checked alloys that were calculated at 100 to 200 µΩ cm, one constant did as well as this method (22%), so a small difference from another such alloy may not be real."]}}, "density_of_states": {"method": "Our sums over the same levels, in r²SCAN without spin, by our plane-wave PAW DFT code, each broadened by exp(−x²/s²) with s = 0.15 eV, and counting both spins.", "known_error": "It wasn't checked against measurements. A measured Sommerfeld coefficient is larger than the bare one, by the electrons' coupling to vibrations and spins.", "at_the_fermi_level_per_ev_and_atom": 0.63}, "run_times": ["r²SCAN ground state and Kubo–Greenwood sums in our DFT code (102 atoms): 256 s on 16 vCPUs (AMD EPYC)."]}